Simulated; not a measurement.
{"formula": "GdAu", "space_group": "Pm-3m", "property": "Mössbauer parameters", "of": {"nucleus": "197Au"}, "method": {"name": "r²SCAN", "program": "dft", "known_error": "Those of linear gold(I) were 11 to 38% too small, and those of square-planar gold(III) up to 1.9 mm/s off, most of all where the measured one is near zero. These runs use the DFT code's usual PAW data, as the ground state did."}, "notes": ["The hyperfine field rests on the calculated magnetic order, leaves out its orbital and dipolar parts, which can be as large, and isn't given as a value. It has hardly been tested at this nucleus, and may be several times off.", "Spin–orbit coupling is left out, which can move the gradients at and beside Gd and Au. In our tests it moved some heavy elements' by next to nothing, and Bi's in Bi₂Se₃ by over half.", "The gradients are those of the magnetic state, whose order, uneven filling of the orbitals or slight distortion can give a site a gradient or an asymmetry that the structure's symmetry forbids.", "The line was fitted to shifts from −1.47 to +2.45 mm/s, so one outside that range may be further off.", "The remaining notes are on the crystal's structure and ground state.", "A real form can lie above another if it is made at high pressure or temperature. DFT can also misrank two forms, as r²SCAN puts rutile above anatase, and hcp Co above bcc.", "r²SCAN can choose the wrong magnetic order in a metal."], "caution": "The crystal's structure or ground state is in some doubt; see the notes after the results.", "structure": {"cell": {"a": 3.62}, "sites": [["Gd", "1a", 0, 0, 0], ["Au", "1b", 0.5, 0.5, 0.5]], "relaxed_in": "r²SCAN", "starting_structure": "a measured one from the Crystallography Open Database"}, "values": {"sites": {"Au": {"isomer_shift_mm_per_s": null, "quadrupole_splitting_mm_per_s": -0.04, "Vzz_1e21_V_per_m2": -0.34, "asymmetry": 0, "Vzz_axis": "along ⟨100⟩", "contact_hyperfine_field_T": null}}}, "ground_state": {"method": "r²SCAN", "program": "dft", "energy_above_hull_meV_per_atom": 38, "magnetic_order": "antiferromagnetic"}, "notes_on_the_results": {"notes": ["The parameters are for atoms at rest. Velocities are for the γ ray of 77.3 keV. The splitting has the sign of eQVzz, for the ground level's tabulated quadrupole moment Q of +547 mb (Stone, IAEA, INDC(NDS)-0833, 2021).", "At Au the isomer shift comes out as +6.19 mm/s.", "At Au the calculation gives a contact hyperfine field of zero.", "By Löwdin's projections in the DFT code, Au's d orbitals hold 9.59 electrons, and dxy + dx²−y² − (dxz + dyz)/2 − dz² is 0.00, with z along the axis of Vzz. These counts move charge from anions to cations, so they compare only between sites with like neighbours, and to about 0.03 electron. A positive imbalance makes Vzz more positive, but uneven p orbitals, which aren't counted, often outweigh it.", "The isomer shift is against a source in Pt, from the density at the nucleus by a straight line that is fitted to the measured shifts of 12 sites. It misses those by nearly a fifth of their range, so the shift isn't given as a value.", "The structure's symmetry would allow no gradient at Au, but the magnetic order, or a distortion too slight to be shown, breaks that symmetry.", "The remaining notes are on the crystal's structure and ground state.", "The crystal lies 38 meV per atom above another structure of this formula, one built by analogy with a form of TbAu, in space group Cmcm.", "In its magnetic order, a distortion strains the crystal by up to 0.9%, which is averaged out in the structure that is given."]}, "run_times": {"this_property": ["r²SCAN single point with electric field gradients (4 atoms, 10,752 k-points, spin-polarised): 1.7 min on 16 vCPUs (Intel Xeon).", "r²SCAN single point with electric field gradients on a coarser k-mesh as a check (4 atoms, 4,096 k-points, spin-polarised): 1.9 min on 4 vCPUs (Intel Xeon).", "r²SCAN single point (4 atoms, 2,106 k-points, spin-polarised): 48 s on 4 vCPUs (AMD EPYC).", "Together these used 38 vCPU-minutes."]}}